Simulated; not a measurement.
{"material": "amorphous SiO₂/largely crystalline HfO₂ with an oxide layer of 75% La and 25% B", "family": "dipole layers between amorphous silica and largely crystalline hafnia", "design": {"dopant": "B", "codopant": "La", "share": 75}, "added_cations_1e14_per_cm2": {"B": 1.81, "La": 5.44}, "method": "Learned potentials made this structure. NEP89 quenched the two films, and PET-MAD relaxed them, and then, with every mass set to 25 u, melted the middle of the stack at 5000 K, held it at 3200 K for 4.5 ps, cooled it to 1400 K in 9 ps and then to 100 K, and relaxed it. r²SCAN at 500 eV (PAW, Γ point, dipole correction) then relaxed it for up to 12 steps, towards 0.12 eV/Å. Atoms tagged 0 stayed where the potentials put them, and those tagged 2 moved as one body. The undoped stacks' and crystalline oxides' values were calculated beforehand in the DFT code, with the same PAW files. A threshold shift is the vacuum step of a blank, which is the same stack with a layer of HfO₂, less this stack's.", "check_against_measurements": "This method missed its check: for six elements, differences between mean shifts were 0.32 V off, where 0.25 was allowed and predicting no change gives 0.44. That supports a large change's direction, and not its size. The other quantities are unchecked.", "limits": "There is no silicon channel, gate metal or fixed charge, and the layer was put at the interface by hand. The potentials have no explicit long-range electrostatics. PET-MAD's energies favour large dipoles more than r²SCAN's do, so it probably exaggerates differences between layers. The slab's free faces can set its gap. The melt's height is fixed by an assumed volume for each oxide, which the added thickness mostly repeats.", "note": "This is one small glass. Its step scatters from glass to glass by 0.6 to 1.2 V, depending on the layer, so only the mean of many is a prediction. A state's shares are as the DFT code divides it among the atoms, and another division would give other shares.", "zero_of_the_shifts": "The blank only adds HfO₂ to HfO₂, which should shift nothing, yet its vacuum step lies 0.26 ± 0.05 V from that of the stack with no layer, for an unknown cause. So the zero of these shifts is unsure by about that much, and those from the blank were mostly more negative than the measured ones.", "threshold_shift_of_all_cells_V": {"mean": -0.609, "standard_error": 0.068, "cells": 127, "mean_from_the_stack_with_no_layer": -0.345}, "r2SCAN": {"vacuum_step_hafnia_less_silica_eV": -1.415, "slab_gap_eV": 4.378, "highest_filled_state_shares": {"Si": 0.0, "O": 0.95, "Hf": 0.05, "La": 0.0, "B": 0.0}, "lowest_empty_state_shares": {"Si": 0.0, "O": 0.25, "Hf": 0.14, "La": 0.6, "B": 0.01}, "threshold_shift_V": -0.064, "largest_force_left_eV_per_angstrom": 0.22, "dopants": {"B": {"effective_coordination_number": 2.49, "oxygen_bond_angstrom": 1.315, "share_of_its_oxygens_on_Si": 0.2, "share_of_its_oxygens_on_Hf": 0.4}, "La": {"effective_coordination_number": 5.26, "oxygen_bond_angstrom": 2.426, "share_of_its_oxygens_on_Si": 0.5, "share_of_its_oxygens_on_Hf": 0.38}}, "Si_O_Si_bridges": 43, "oxygens_on_one_Si": 10, "O_O_bonds": 0}, "structure_from_the_learned_potentials": {"cell_angstrom": [10.5, 10.5, 29.0], "elements": "Si O Si O O O O O O Si O O Si O O O Si O O O Si O O O Si O O O O O Si O Si Si Si Si Si Si O O O O O Si Si O O O Si O O Si O Si Si O O Si O Si O O O O Si O O O O O Si O O Hf O O O O O O O O Hf Hf O Hf O O Hf O O O O O O O O O Hf Hf Hf Hf Hf Hf Hf O Hf O O O O O Hf Hf Hf Hf O O O Hf O O O Hf O O O Hf O O O O O Hf Hf O O O O Hf O Hf O O O O La O La O O O O La O O B O O O La La La B", "tags": "00101001100001000111111100000101000011100011011011010110011001000110111021122122111211212121211222121211122111121121221122221122221212211212122111111111111111111111", "positions_angstrom": [[4.132, 8.754, 5.777], [2.688, 8.373, 5.075], [1.545, 1.069, 12.17], [7.721, 10.191, 6.138], [9.904, 6.878, 14.42], [3.812, 10.216, 6.385], [1.936, 1.716, 5.896], [4.183, 3.002, 10.032], [5.912, 8.436, 10.668], [5.612, 3.394, 6.489], [0.353, 2.418, 7.985], [10.269, 0.332, 6.492], [8.254, 7.881, 8.313], [9.168, 2.605, 10.176], [8.756, 3.938, 7.748], [3.432, 5.638, 8.195], [9.342, 2.672, 8.579], [2.592, 3.303, 14.317], [1.614, 7.486, 12.186], [4.791, 0.273, 9.89], [6.482, 6.83, 10.523], [6.691, 3.164, 10.538], [2.896, 6.831, 18.296], [1.42, 6.14, 9.814], [0.407, 1.832, 6.447], [3.043, 1.366, 8.165], [9.001, 9.326, 8.295], [4.945, 4.82, 6.066], [0.233, 7.231, 5.397], [0.76, 10.195, 12.123], [9.237, 6.753, 5.835], [3.316, 7.885, 9.768], [8.638, 3.799, 6.121], [2.546, 6.866, 8.82], [3.883, 5.871, 6.64], [1.753, 7.31, 5.923], [1.232, 6.133, 11.417], [7.821, 2.052, 10.956], [2.581, 1.064, 10.871], [9.83, 2.774, 5.62], [2.514, 5.866, 5.745], [5.71, 3.415, 8.093], [8.012, 2.023, 12.528], [2.768, 1.73, 14.881], [7.04, 8.724, 5.919], [5.91, 4.112, 13.866], [1.919, 1.521, 16.222], [8.46, 1.379, 8.101], [5.548, 3.869, 9.637], [0.929, 2.549, 12.37], [4.424, 7.41, 6.665], [9.783, 5.635, 13.39], [5.634, 8.903, 5.115], [6.778, 5.391, 13.417], [1.512, 3.821, 13.207], [9.16, 6.843, 7.458], [8.917, 5.226, 5.408], [3.668, 1.481, 9.689], [7.859, 7.156, 9.709], [3.354, 1.25, 6.596], [6.888, 8.104, 7.441], [10.16, 5.834, 11.836], [7.098, 3.296, 5.824], [4.581, 2.198, 6.085], [8.854, 0.055, 7.251], [5.52, 10.347, 12.38], [7.337, 0.506, 10.5], [1.863, 7.658, 7.542], [8.344, 4.945, 13.606], [5.684, 5.526, 9.826], [6.005, 10.146, 10.856], [8.114, 7.74, 5.172], [9.177, 1.593, 23.87], [6.787, 1.415, 18.335], [8.096, 5.14, 20.307], [6.368, 1.59, 23.921], [9.178, 5.095, 23.868], [8.098, 8.554, 20.266], [1.438, 3.341, 22.109], [3.933, 8.591, 23.872], [5.37, 8.641, 20.108], [0.585, 3.415, 18.138], [1.564, 8.593, 18.398], [10.472, 10.34, 23.497], [6.739, 1.908, 16.388], [4.312, 3.32, 19.807], [3.928, 1.598, 23.866], [5.336, 5.116, 20.107], [7.805, 1.592, 22.398], [5.35, 1.533, 19.889], [3.969, 6.84, 21.912], [8.492, 3.964, 18.098], [9.184, 8.593, 23.871], [0.138, 1.628, 19.868], [6.892, 8.527, 16.416], [3.925, 5.095, 23.872], [6.367, 5.091, 23.922], [3.963, 3.348, 21.912], [6.829, 5.194, 18.7], [5.222, 6.842, 23.497], [6.857, 8.6, 18.651], [2.556, 5.093, 22.396], [9.545, 3.363, 19.739], [9.536, 6.8, 19.828], [4.236, 6.897, 19.842], [6.688, 3.342, 22.108], [10.475, 6.842, 23.493], [6.549, 6.622, 14.499], [5.844, 3.408, 18.34], [8.105, 1.721, 20.045], [1.689, 8.466, 16.361], [9.214, 3.34, 21.914], [1.694, 5.068, 18.687], [1.61, 1.529, 18.307], [7.805, 5.092, 22.397], [4.202, 10.316, 19.766], [9.217, 10.34, 21.913], [1.118, 5.092, 23.919], [8.237, 6.841, 18.256], [9.532, 10.391, 19.736], [1.118, 1.591, 23.925], [6.374, 8.593, 23.923], [6.691, 10.341, 22.105], [5.217, 3.342, 23.495], [0.426, 10.366, 18.175], [6.842, 5.319, 16.476], [6.693, 6.843, 22.111], [5.225, 10.34, 23.496], [1.441, 10.342, 22.109], [3.968, 10.338, 21.914], [0.088, 8.532, 19.845], [9.218, 6.843, 21.911], [8.187, 9.904, 14.752], [2.56, 8.593, 22.397], [2.554, 1.592, 22.398], [2.817, 1.616, 20.062], [2.855, 5.071, 20.298], [1.444, 6.844, 22.103], [2.951, 10.173, 18.179], [10.468, 3.34, 23.498], [8.145, 10.293, 18.286], [7.809, 8.592, 22.398], [1.124, 8.59, 23.92], [2.805, 8.584, 20.225], [0.334, 6.532, 18.035], [5.61, 10.22, 18.151], [3.968, 8.426, 16.058], [6.682, 6.223, 12.012], [4.894, 3.642, 16.14], [3.174, 3.579, 18.116], [3.175, 8.648, 14.06], [0.183, 5.076, 20.109], [2.377, 0.812, 13.593], [6.595, 1.338, 14.074], [4.697, 6.154, 15.916], [0.303, 4.512, 14.066], [7.591, 9.198, 15.597], [4.347, 1.567, 15.131], [2.074, 4.898, 12.142], [5.684, 6.918, 18.362], [3.331, 8.991, 11.691], [0.85, 8.816, 14.178], [9.3, 5.499, 16.485], [6.026, 6.122, 15.676]]}, "structure_after_r2SCAN": {"cell_angstrom": [10.5, 10.5, 29.0], "elements": "Si O Si O O O O O O Si O O Si O O O Si O O O Si O O O Si O O O O O Si O Si Si Si Si Si Si O O O O O Si Si O O O Si O O Si O Si Si O O Si O Si O O O O Si O O O O O Si O O Hf O O O O O O O O Hf Hf O Hf O O Hf O O O O O O O O O Hf Hf Hf Hf Hf Hf Hf O Hf O O O O O Hf Hf Hf Hf O O O Hf O O O Hf O O O Hf O O O O O Hf Hf O O O O Hf O Hf O O O O La O La O O O O La O O B O O O La La La B", "tags": "00101001100001000111111100000101000011100011011011010110011001000110111021122122111211212121211222121211122111121121221122221122221212211212122111111111111111111111", "positions_angstrom": [[4.132, 8.754, 5.777], [2.688, 8.373, 5.075], [1.363, 1.409, 11.991], [7.721, 10.191, 6.138], [9.844, 7.145, 14.238], [3.812, 10.216, 6.385], [1.936, 1.716, 5.896], [4.151, 3.116, 10.012], [5.913, 8.576, 10.597], [5.612, 3.394, 6.489], [0.353, 2.418, 7.985], [10.269, 0.332, 6.492], [8.254, 7.881, 8.313], [9.159, 2.667, 10.169], [8.756, 3.938, 7.748], [3.432, 5.638, 8.195], [9.342, 2.672, 8.579], [2.586, 3.657, 14.015], [1.225, 7.961, 11.82], [4.775, 0.397, 9.904], [6.416, 6.95, 10.418], [6.668, 3.279, 10.526], [2.619, 7.582, 17.969], [1.284, 6.256, 9.69], [0.407, 1.832, 6.447], [3.043, 1.366, 8.165], [9.001, 9.326, 8.295], [4.945, 4.82, 6.066], [0.233, 7.231, 5.397], [0.377, 10.686, 11.919], [9.237, 6.753, 5.835], [3.38, 7.806, 9.787], [8.638, 3.799, 6.121], [2.546, 6.866, 8.82], [3.883, 5.871, 6.64], [1.753, 7.31, 5.923], [1.014, 6.482, 11.26], [7.802, 2.177, 10.956], [2.539, 1.186, 10.826], [9.83, 2.774, 5.62], [2.514, 5.866, 5.745], [5.71, 3.415, 8.093], [7.988, 2.234, 12.528], [2.571, 2.116, 14.684], [7.04, 8.724, 5.919], [5.774, 4.388, 13.741], [1.708, 2.24, 16.018], [8.46, 1.379, 8.101], [5.531, 3.963, 9.602], [0.984, 2.981, 12.015], [4.424, 7.41, 6.665], [9.671, 5.865, 13.266], [5.634, 8.903, 5.115], [6.664, 5.656, 13.323], [1.459, 4.2, 12.978], [9.16, 6.843, 7.458], [8.917, 5.226, 5.408], [3.655, 1.593, 9.672], [7.852, 7.203, 9.705], [3.354, 1.25, 6.596], [6.888, 8.104, 7.441], [9.982, 6.035, 11.696], [7.098, 3.296, 5.824], [4.581, 2.198, 6.085], [8.854, 0.055, 7.251], [5.489, 10.477, 12.381], [7.322, 0.632, 10.531], [1.863, 7.658, 7.542], [8.222, 5.245, 13.649], [5.652, 5.622, 9.723], [5.994, 10.262, 10.867], [8.114, 7.74, 5.172], [8.939, 2.345, 23.578], [6.559, 2.159, 18.132], [7.838, 5.885, 20.011], [6.13, 2.343, 23.629], [8.94, 5.848, 23.576], [7.851, 9.284, 19.958], [1.2, 4.094, 21.817], [3.695, 9.344, 23.58], [5.127, 9.356, 19.826], [0.233, 4.225, 17.776], [1.311, 9.417, 18.09], [10.234, 11.092, 23.205], [6.482, 2.539, 16.164], [4.026, 4.046, 19.536], [3.69, 2.35, 23.574], [5.061, 5.859, 19.818], [7.567, 2.345, 22.106], [5.107, 2.275, 19.664], [3.731, 7.593, 21.62], [8.102, 4.479, 17.913], [8.946, 9.346, 23.579], [-0.101, 2.396, 19.581], [6.528, 9.232, 16.077], [3.687, 5.848, 23.58], [6.129, 5.843, 23.63], [3.725, 4.101, 21.62], [6.528, 5.901, 18.424], [4.984, 7.594, 23.205], [6.586, 9.323, 18.361], [2.319, 5.845, 22.104], [9.289, 4.092, 19.495], [9.262, 7.538, 19.503], [3.959, 7.639, 19.538], [6.45, 4.095, 21.816], [10.237, 7.594, 23.201], [6.322, 6.992, 14.236], [5.51, 4.101, 18.075], [7.872, 2.409, 19.83], [1.425, 9.235, 16.081], [8.976, 4.093, 21.622], [1.414, 5.82, 18.394], [1.371, 2.308, 18.052], [7.567, 5.845, 22.105], [3.969, 11.058, 19.498], [8.979, 11.093, 21.621], [0.88, 5.845, 23.627], [7.942, 7.516, 17.953], [9.281, 11.124, 19.442], [0.88, 2.343, 23.633], [6.136, 9.346, 23.631], [6.453, 11.093, 21.813], [4.979, 4.095, 23.203], [0.158, 11.145, 17.893], [6.592, 5.855, 16.269], [6.455, 7.596, 21.819], [4.987, 11.093, 23.204], [1.203, 11.095, 21.817], [3.73, 11.091, 21.622], [-0.17, 9.262, 19.511], [8.98, 7.596, 21.619], [8.357, 10.118, 14.589], [2.322, 9.346, 22.105], [2.316, 2.345, 22.106], [2.571, 2.373, 19.828], [2.593, 5.838, 19.997], [1.206, 7.596, 21.811], [2.677, 10.989, 17.947], [10.23, 4.093, 23.206], [7.899, 11.016, 18.0], [7.572, 9.345, 22.106], [0.886, 9.343, 23.628], [2.562, 9.327, 19.924], [0.027, 7.2, 17.709], [5.375, 10.969, 17.924], [3.68, 8.853, 15.773], [6.65, 6.335, 11.875], [4.596, 4.093, 15.877], [2.828, 4.236, 17.872], [2.872, 8.897, 13.778], [-0.073, 5.816, 19.828], [2.003, 1.138, 13.516], [6.424, 1.7, 13.982], [4.435, 6.58, 15.625], [0.195, 4.724, 13.881], [7.496, 9.611, 15.346], [4.127, 1.82, 14.936], [1.992, 5.436, 12.098], [5.383, 7.651, 18.035], [3.229, 9.18, 11.538], [0.478, 9.262, 13.868], [9.106, 5.861, 16.3], [5.773, 6.572, 15.427]]}, "run_times": ["melt and quench of 2 cells with the learned potential PET-MAD, 64 runs (164 atoms): 2,073 to 5,187 s each on 4 vCPUs (AMD EPYC, Intel Xeon).", "r²SCAN relaxation, 127 runs (164 atoms): 141 to 1,256 s each on 16 vCPUs (AMD EPYC, Intel Xeon).", "HSE06 single point, 4 runs (164 atoms): 614 to 1,033 s each on 16 vCPUs (Intel Xeon)."]}